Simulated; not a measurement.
{"title": "SOCl₂ breaking its S–Cl bond, on bare anatase TiO₂(001)", "sort": "an etchant's dissociation", "process": "chemical etching, by neutral molecules or atoms in a vacuum, with no ions, light or solvent", "equation": "the surface + SOCl₂(g) → Cl (on 1 Ti) + SOCl (on 1 O and 1 Ti)", "notation": "A star marks an atom that is bound to the rest of the solid, a dot a dangling bond, and (g) one molecule or atom in the gas.", "surface": "bare anatase TiO₂(001).", "molecules": ["SOCl₂, thionyl chloride"], "series": [{"series": "A molecule breaks one of its bonds on a bare surface (the surface: bare anatase TiO₂(001))", "what_changes": "the etchant", "here": "SOCl₂"}, {"series": "A molecule breaks one of its bonds on a bare surface (the etchant: SOCl₂)", "what_changes": "the surface and its site", "here": "bare anatase TiO₂(001)"}], "method": {"slab": "The slab was cut from the bulk crystal, with 4 trilayers, of which the lowest 2 are held. Its back is bare and relaxed. For this record DFT relaxed all but the 54 held atoms of the slab's 108 (Ti₃₆O₇₂), in a periodic cell of 11.33 by 11.33 Å at 90° (1.28 nm²) that is 25 Å high.", "dft": "Plane-wave PAW DFT, with a cutoff of 540 eV (around which the plane waves fade out), a 2×2 mesh of k-points shifted from Γ by 0.5 and 0.5 of a step, Gaussian smearing of 0.01 eV and a dipole correction. Each gas is one molecule in a box, at the same cutoff. Structures were converged on r²SCAN+rVV10's own forces, to 0.03 eV/Å unless a doubt says otherwise, by our optimiser, in which a learned potential only chooses the next point. Each energy is then a single point with a search for lower electronic states, magnetic ones included. The values in HSE06-D3(BJ), rev-vdW-DF2, RPBE and ωB97M-V are such single points on r²SCAN+rVV10's structures, and not those methods' own minima or saddles. RPBE has no dispersion term, so can put a state that dispersion binds, as it does a large adsorbed molecule, far too high.", "search": "Paths were searched with the potential PET-MAD (PET-MAD-S 1.6, learned from r²SCAN without spin), with D3(BJ) added. From 2 choices of reacting atoms it relaxed 80 poses with the bonds half made, tried to climb from 16 of them to saddles, and drove the bonds from 10 other starts, and found 9 paths, repeats included. One of the lowest paths was then tried in DFT. A lower path, or another reaction altogether, may exist. Any barrier between the gas and the path's start wasn't searched for in DFT. Beside those counts, a second search from 40 new starts, with another learned potential, offered DFT no further path. The lowest product was sought from poses of the whole gas, and then by 641 relaxations in another learned potential, with the fragments set down at random sites or as in like cases' products. DFT relaxed 4 of the forms that those searches gave. The times that are listed leave out those searches' runs on the potentials.", "zero_point_terms": "They are harmonic, from the vibrations of 11 atoms at and around the reacting bonds, with all the others held.", "warnings": "The optimiser's points go through the program's interface for dynamics, which can warn of a trajectory's energy whenever the search jumps to an unrelated structure. A real change of electronic state at a given structure shows against its single point, and is then listed as a doubt."}, "known_errors": ["This sort of step hasn't been checked against measurements. Where 17 saddles from the same search were set against experiments, mostly for small molecules on silicon and metals, r²SCAN+rVV10's energy from the gas was off by 0.38 eV on average (70% of their mean size), and too low in 16.", "In a random 44 steps with a whole barrier, a harder search from another seed moved that by a mean 0.04 eV (3%), and lowered no highest saddle by over 0.05 eV, but in two it found only a barrier 0.3 or 0.5 eV (5 or 48%) higher. Of eight with a partial or stray path, it lowered one by 1.05 eV (75% of those barriers' mean). Of 11 with no barrier, it gave a saddle in one. ", "Energies are electronic ones, extrapolated to no smearing, with no zero-point, thermal or entropy terms and no spin–orbit coupling. They hold for this slab and coverage, and the slab's size wasn't varied for this case."], "doubts": ["This slab is the plain cut, which leaves out any reconstruction of the real clean face. An adsorbate can open its strained Ti–O–Ti bridges."], "reacting_bonds": {"mechanism_searched": "One S–Cl bond parts. The halves were drawn towards open atoms of the surface, but are free to end anywhere, or to part further.", "site_and_mechanism": "with Cl drawn to Ti and S to O", "bonds_to_break": ["Cl111–S109"], "pairs_that_the_search_drew_together": ["Ti91–Cl111", "O100–S109"]}, "outcome": "No barrier was found along this path. DFT followed it downhill to the reacted state. It starts 0.33 eV below the reactants apart, with the gas's nearest atom 3.3 Å from one of the surface's. The gas can also stay whole, as the adsorbed complex, and the barrier from that is unknown. The lowest product found with no other bond of the gas parted is another form of Cl (on 1 Ti) + SOCl (on 1 O and 1 Ti).", "values": [{"quantity": "barrier from the path's start to its end", "definition": "No saddle was found, in r²SCAN+rVV10. The other methods didn't test that.", "eV": {"r²SCAN+rVV10": 0.0}}, {"quantity": "adsorption energy", "definition": "The energy of the adsorbed complex less that of the reactants apart. It's negative where the gas binds, before it reacts. Only places near the reacting sites were searched.", "eV": {"r²SCAN+rVV10": -0.69, "HSE06-D3(BJ)": -0.71, "rev-vdW-DF2": -0.49, "RPBE": 0.34, "ωB97M-V": -0.7}, "agreement": "The slab's 4 methods with dispersion agree on the sign, and span 0.22 eV, or 32% of r²SCAN+rVV10's value. RPBE, without dispersion, has the opposite sign to r²SCAN+rVV10.", "zero_point_term_to_add_eV": {"r²SCAN+rVV10": 0.02}}, {"quantity": "reaction energy", "definition": "The energy of the path's end less that of the reactants apart. It's negative where the step releases energy. The product is the minimum in which this path ends, and may not be the lowest.", "eV": {"r²SCAN+rVV10": -2.6, "HSE06-D3(BJ)": -2.83, "rev-vdW-DF2": -2.1, "RPBE": -0.96, "ωB97M-V": -2.7}, "agreement": "The slab's 4 methods with dispersion agree on the sign, and span 0.73 eV, or 28% of r²SCAN+rVV10's value. RPBE, without dispersion, has the same sign as r²SCAN+rVV10.", "zero_point_term_to_add_eV": {"r²SCAN+rVV10": 0.05}}, {"quantity": "reaction energy to the lowest product found", "definition": "The energy of the same bond's splitting, to the lowest product of a separate search over sites and conformers, which a learned potential proposed and DFT relaxed. No path to that product was calculated. This case's series take this value. In it S109 is bonded to O110, O100 and Cl112; Cl111 is bonded to Ti94. The lowest product also has Ti93–O100 and Ti94–O104 parted, which its energy includes.", "eV": {"r²SCAN+rVV10": -3.19, "HSE06-D3(BJ)": -3.69, "rev-vdW-DF2": -2.71, "RPBE": -2.03, "ωB97M-V": -3.42}, "agreement": "The slab's 4 methods with dispersion agree on the sign, and span 0.98 eV, or 31% of r²SCAN+rVV10's value. RPBE, without dispersion, has the same sign as r²SCAN+rVV10."}], "notes": ["DFT's first path had no barrier, and ended on the surface, before anything left, at -2.60 eV from the reactants apart in r²SCAN+rVV10. It then tried the proposed paths whose products the potential put lower. That gave no path, so this record gives the first."], "states": {"about": "All of these are r²SCAN+rVV10's, unless a key names another method. An atom's number is its place in the cell, and a bonded neighbour is any atom within about 1.3 times the sum of the covalent radii, which at a saddle can be a mere contact. Energies count from the surface before the step, with any arriving gas far away. A slab's gap and edges are those of the whole thin slab at its k-points, surface states and underside included, so they aren't the material's own. Those points omit Γ, so they can overstate even the slab's gap, and serve only to compare states. Where a molecule has no bound empty level, its LUMO is a state of its box. The dipole is the whole cell's, and is positive where its positive end is on top.", "in_order": [{"state": "the surface before the step", "is": "a minimum", "bonded_neighbours_Å": {"Ti91": "O100 1.74, O73 1.92, O88 1.94, O82 1.94, O101 2.19", "O100": "Ti91 1.74, Ti93 2.19"}, "bader_charges_e": {"Ti91": 2.29, "O100": -1.1}, "gap_eV": {"r²SCAN+rVV10": 2.63, "HSE06-D3(BJ)": 3.79}, "band_edges_from_the_vacuum_eV": {"r²SCAN+rVV10": {"highest_filled": -6.86, "lowest_empty": -4.22}, "HSE06-D3(BJ)": {"highest_filled": -7.54, "lowest_empty": -3.76}}, "dipole_e_Å": -0.01}, {"state": "the arriving gas", "is": "a molecule of SOCl₂", "lengths_Å": {"Cl111–S109": 2.09}, "bonded_neighbours_Å": {"S109": "O110 1.44, Cl111 2.09, Cl112 2.09", "Cl111": "S109 2.09"}, "bader_charges_e": {"S109": 1.76, "Cl111": -0.27}, "homo_lumo_gap_eV": {"r²SCAN+rVV10": 4.43, "HSE06-D3(BJ)": 5.38}}, {"state": "the adsorbed complex", "is": "a minimum off the path, the lowest that was found with the gas whole, which may lie at another site", "energy_eV": -0.69, "lengths_Å": {"Cl111–S109": 2.06, "O110–Ti94": 2.31, "Cl112–Ti97": 3.01}, "bonded_neighbours_Å": {"Ti94": "O103 1.77, O82 1.92, O85 1.95, O76 1.95, O104 2.24, O110 2.31", "Ti97": "O106 1.76, O79 1.92, O88 1.93, O85 1.94, O107 2.23", "S109": "O110 1.46, Cl111 2.06, Cl112 2.11", "O110": "S109 1.46, Ti94 2.31", "Cl111": "S109 2.06", "Cl112": "S109 2.11"}, "bader_charges_e": {"Ti94": 2.32, "Ti97": 2.29, "S109": 1.77, "O110": -1.27, "Cl111": -0.23, "Cl112": -0.26, "sum over the atoms from the gas": 0.0}, "gap_eV": {"r²SCAN+rVV10": 2.62, "HSE06-D3(BJ)": 3.68}, "dipole_e_Å": 0.25, "other_bonds_since_the_reactants": "Ti94–O110 formed"}, {"state": "the path's start", "is": "no minimum, but the point from which DFT's free relaxation began, as the potential's search placed it", "energy_eV": -0.33, "lengths_Å": {"Cl111–S109": 2.11, "Ti91–Cl111": 3.69, "O100–S109": 3.27}}, {"state": "the path's end", "is": "a minimum", "energy_eV": -2.6, "lengths_Å": {"Cl111–S109": 2.82, "Ti91–Cl111": 2.34, "O100–S109": 1.53}, "bonded_neighbours_Å": {"Ti91": "O101 1.77, O88 1.92, O82 1.95, O73 2.12, O100 2.17, Cl111 2.34", "O100": "S109 1.53, Ti91 2.17, Ti93 2.44", "S109": "O110 1.51, O100 1.53, Cl112 2.11, Ti93 2.88", "Cl111": "Ti91 2.34"}, "bader_charges_e": {"Ti91": 2.31, "O100": -1.34, "S109": 2.21, "Cl111": -0.6, "sum over the atoms from the gas": 0.0}, "gap_eV": {"r²SCAN+rVV10": 2.35, "HSE06-D3(BJ)": 3.39}, "dipole_e_Å": -0.42, "other_bonds_since_the_reactants": "Ti93–S109 and Ti93–O110 formed, and Ti91–O100 parted"}]}, "structures": {"about": "Positions in Å of the reacting groups and the atoms that hold them, with the vacuum along +z. The minima and saddles are r²SCAN+rVV10's. The slab is periodic in its plane, so two bonded atoms may be printed a cell apart.", "the path's start": "O73 11.32 1.74 11.69; O82 13.20 2.02 13.24; O88 9.43 2.03 13.24; Ti91 11.32 1.81 13.62; Ti93 11.32 -1.98 13.60; O100 11.30 0.16 14.20; O101 11.32 3.92 14.15; S109 10.15 0.24 17.26; O110 11.06 -0.79 17.67; Cl111 11.20 2.07 17.30; Cl112 8.89 0.63 18.89", "the path's end": "O73 11.31 1.85 11.72; O82 13.16 1.94 13.31; O88 9.46 1.98 13.27; Ti91 11.29 2.20 13.81; Ti93 11.32 -2.21 13.66; O100 11.36 0.11 14.41; O101 11.39 3.96 13.87; S109 11.24 -0.36 15.86; O110 11.23 -1.86 15.66; Cl111 10.86 2.42 16.10; Cl112 13.18 -0.08 16.65"}, "run_times": ["search for the step's paths with the learned potential PET-MAD and D3(BJ) (112 atoms): 915 s on 16 vCPUs (Intel Xeon).", "starts for a second search with the learned potential PET-MAD and D3(BJ) (112 atoms): 476 s on 8 vCPUs (AMD EPYC).", "searches for saddles and their ends with a learned potential, and not DFT (112 atoms): 56 s on one shared H100.", "r²SCAN+rVV10 relaxation, with the learned potential PET-MAD choosing the steps, 8 runs (108 to 112 atoms): 98 to 1,883 s each on 16 vCPUs (AMD EPYC, AMD EPYC 9755, Intel Xeon, Intel Xeon 6975P-C).", "r²SCAN+rVV10 single point, with a search for lower electronic states, 10 runs (108 to 112 atoms): 146 to 498 s each on 16 vCPUs (AMD EPYC, AMD EPYC 9755, Intel Xeon 6975P-C).", "r²SCAN+rVV10 relaxation of a molecule in the DFT code, with the learned potential PET-MAD choosing the steps (4 atoms): 26 s on 8 vCPUs (AMD EPYC).", "r²SCAN+rVV10 single point of a molecule in the DFT code, with a search for lower electronic states (4 atoms): 29 s on 8 vCPUs (AMD EPYC).", "r²SCAN+rVV10 search for saddles and their ends in the DFT code, with the learned potential PET-MAD choosing the steps, 2 runs (112 atoms): 1,196 to 3,901 s each on 16 vCPUs (Intel Xeon).", "rev-vdW-DF2 single point, with a search for lower electronic states, 3 runs (108 to 112 atoms): 131 to 179 s each on 16 vCPUs (AMD EPYC, Intel Xeon).", "RPBE single point, with a search for lower electronic states, 3 runs (108 to 112 atoms): 87 to 391 s each on 16 vCPUs (AMD EPYC, Intel Xeon).", "HSE06-D3(BJ) single point, with a search for lower electronic states, 2 runs (112 atoms): 33 to 40 s each on one H100.", "ωB97M-V single point, with a search for lower electronic states, 3 runs (108 to 112 atoms): 75 to 87 s each on one H100.", "rev-vdW-DF2 single point of a molecule in the DFT code, with a search for lower electronic states (4 atoms): 25 s on 8 vCPUs (AMD EPYC).", "RPBE single point of a molecule in the DFT code, with a search for lower electronic states (4 atoms): 14 s on 8 vCPUs (AMD EPYC).", "HSE06-D3(BJ) single point of a molecule in the DFT code, with a search for lower electronic states (4 atoms): 24 s on 8 vCPUs (AMD EPYC).", "ωB97M-V single point of a molecule in the DFT code, with a search for lower electronic states (4 atoms): 51 s on 8 vCPUs (AMD EPYC).", "HSE06-D3(BJ) single point, with a search for lower electronic states (108 atoms): 1,900 s on 16 vCPUs (Intel Xeon).", "rev-vdW-DF2 single points on 2 structures in the DFT code, with a search for lower electronic states (112 atoms): 506 s on 16 vCPUs (AMD EPYC).", "RPBE single points on 2 structures in the DFT code, with a search for lower electronic states (112 atoms): 289 s on 16 vCPUs (Intel Xeon).", "HSE06-D3(BJ) single points on 2 structures in the DFT code, with a search for lower electronic states (112 atoms): 4,234 s on 16 vCPUs (Intel Xeon).", "a run of the DFT code that needed more memory (112 atoms): 1,769 s on 16 vCPUs (Intel Xeon 6975P-C).", "ωB97M-V single points on 2 structures in the DFT code, with a search for lower electronic states (112 atoms): 152 s on one H100.", "r²SCAN+rVV10 force constants by finite differences in the DFT code, 4 runs (108 to 112 atoms): 1,323 to 1,573 s each on 16 vCPUs (AMD EPYC, Intel Xeon).", "r²SCAN+rVV10 force constants by finite differences in the DFT code (4 atoms): 85 s on 8 vCPUs (AMD EPYC).", "search for the lowest product with the learned potential PET-MAD and D3(BJ) (112 atoms): 397 s on 16 vCPUs (Intel Xeon)."]}